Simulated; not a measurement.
{"formula": "Li2SrCaI6", "space_group": "R3", "property": "orbital make-up of the electronic states", "method": {"name": "r²SCAN+rVV10, with Löwdin's projections of the states", "program": "our DFT code", "known_error": "In our tests on 61 crystals, our DFT code and VASP agreed within 0.05 eV on a centre and 1 point on a share nine times in ten, but another choice of orbitals often changes a share by 10 to 60% of itself, and typically moves a centre by 0.1 eV, or by 0.3 for an early metal's d and 0.7 for a metal's p."}, "notes": ["Our DFT code projects the states on free atoms' orbitals, made orthogonal by Löwdin's method, and our own script averages over energy, so counts and shares are approximate.", "A shell's centre is the mean energy of the middle 80% of its filled states, over all its element's atoms, and its marks are the means around their 10% and 90% points. Its count includes its share of the bonds, so a formally empty shell has one too.", "Energies are from the valence-band top, and states are counted down to −17 eV. A shell may have gaps between its marks, so its centre is a mean and needn't be a level. Weight in a distant band can pull a mark far out, and the centre too.", "The shares of the highest filled and the lowest empty state are means over any states that are degenerate with them. Those within 0.3 eV can differ, since a flatter band nearby can outweigh that state.", "The rest of the states lies in shells that aren't named, such as most elements' outer s, or in no orbital, as between the atoms. Most metals' empty p shells aren't projected on, so their neighbours' counts and shares take in part of that weight.", "The empty d shells of Sr and Ca are projected on for the shares, and not for the counts.", "The d shells of Sr and Ca are wide enough to take in part of the neighbours' states, so their weight in the filled states can be too high.", "These states are calculated without spin–orbit coupling, which would split I 5p.", "The remaining notes are on the crystal's structure and ground state.", "The gap of a halide in r²SCAN+rVV10 is typically 25 to 35% too narrow, by our tests.", "With spin–orbit coupling a gap in r²SCAN+rVV10 is usually too narrow, so it needn't be nearer the real one than the gap without."], "structure": {"cell": {"a": 7.726, "c": 21.129}, "sites": [["Li", "3a", 0, 0, 0], ["Li", "3a", 0, 0, 0.4973], ["Sr", "3a", 0, 0, 0.1903], ["Ca", "3a", 0, 0, 0.6869], ["I", "9b", 0.0002, 0.3567, 0.7554], ["I", "9b", 0.0047, 0.6274, 0.258]], "relaxed_in": "r²SCAN+rVV10", "starting_structure": "a calculated one from the Alexandria database"}, "values": {"filled_shells": {"I 5p": {"electrons_per_atom": 5.7, "centre_eV": -1.21, "lower_mark_eV": -2.3, "upper_mark_eV": -0.3}}, "shares_within_0.3_eV_of_the_valence_band_top_percent": {"I 5p": 97, "Sr 4d": 1, "Ca 3d": 1, "the rest": 1}, "shares_within_0.3_eV_of_the_conduction_band_bottom_percent": {"Ca 3d": 51, "Sr 4d": 28, "I 5p": 2, "the rest": 19}, "shares_of_the_highest_filled_state_percent": {"I 5p": 98, "the rest": 1}, "shares_of_the_lowest_empty_state_percent": {"Ca 3d": 42, "Sr 4d": 32, "I 5p": 2, "the rest": 24}}, "ground_state": {"method": "r²SCAN+rVV10", "program": "our DFT code", "energy_above_hull_meV_per_atom": 28, "magnetic_order": "none"}, "run_times": {"this_property": ["Our DFT code, r²SCAN+rVV10 single point with density of states, 2 runs (10 atoms, 4×4×4 k-mesh, 9×9×9 k-mesh for the density of states): 60 to 75 s each on 16 vCPUs (Intel Xeon).", "Of these, the runs added for the analysis of the shells (methods run: r²SCAN+rVV10) used 16 vCPU-minutes.", "Of these, the runs added for the analysis of the band edges (methods run: r²SCAN+rVV10) used 20 vCPU-minutes.", "A calculation may also rest on runs that weren't added for it."]}}